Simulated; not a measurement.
{"formula": "Dy2CuGe6", "space_group": "Amm2", "property": "surface energy and work function", "of": {"face": "(0 0 1)", "terminations": ["2 Ge, with 2 Ge at 2.46 Å and Cu at 3.74 Å beneath it as cut", "Dy, with Ge at 0.89 Å beneath it as cut"]}, "method": {"name": "r²SCAN on a slab", "program": "our DFT code", "known_error": "In our r²SCAN tests, work functions were 0.2 eV too low on average and up to 0.7 (37 faces of 16 crystals), and five elements' mean surface energies within 21% of measurement; compounds' are untested."}, "notes": ["The surface stress is rough: in our test on one face of a metal, it went from 0.8 to 1.9 N/m with the mesh and the thickness.", "The cut breaks 24.5 Dy–Ge (2.98 to 2.99 Å) bonds per nm², for the two new faces together.", "The slab's two sides differ, so its energy and stress are their means, and any pair of numbers is in the order of the terminations.", "The slab is bare and stoichiometric. A learned potential (PET-OMat) chose its cut and starting positions, from which r²SCAN relaxed it, with its middle held. A reconstruction may have been missed, and no other thickness was tried.", "The remaining notes are on the crystal's structure and ground state.", "Dy is calculated as trivalent, with its 4f electrons held in the core, so their moment and levels are left out. Its PAW file is pslibrary's, regenerated with an added f projector that was set by agreement with VASP."], "values": {"mean_surface_energy_J_per_m2": 1.14, "work_function_eV": [4.41, 2.49], "mean_tensile_surface_stress_averaged_over_directions_N_per_m": 0.5, "outer_atoms_move_out_from_slab_middle_A": [{"Ge": 0.05}, {"Dy": -0.29}]}, "structure": {"cell": {"a": 4.073, "b": 4.004, "c": 21.279}, "sites": [["Dy", "2a", 0, 0, 0], ["Dy", "2a", 0, 0, 0.3341], ["Cu", "2b", 0.5, 0, 0.5555], ["Ge", "2a", 0, 0, 0.615], ["Ge", "2a", 0, 0, 0.7305], ["Ge", "2b", 0.5, 0, 0.1155], ["Ge", "2b", 0.5, 0, 0.2315], ["Ge", "2b", 0.5, 0, 0.4471], ["Ge", "2b", 0.5, 0, 0.8759]], "relaxed_in": "r²SCAN", "starting_structure": "a calculated one from the Materials Project", "slab": {"atoms": 9, "thickness_A": 10.6, "surface_cell": {"a": 4.0, "b": 4.07, "gamma": 90.0}}}, "ground_state": {"method": "r²SCAN", "program": "our DFT code", "energy_above_hull_meV_per_atom": 59, "magnetic_order_without_4f_moments": "none"}, "notes_on_the_results": {"notes": ["Another cut of this face gives 1.33 J/m², as the mean of its two sides."]}, "run_times": {"this_property": ["The learned potential PET-OMat, first guess at the structure, which DFT may not use (9 atoms): 6 s on 4 vCPUs (AMD EPYC).", "The learned potential PET-OMat, screening and relaxations of candidate slabs, 4 runs (at most 112 atoms): from 28 s (1 face) to 7.1 min (14 faces) on 16 vCPUs, summing to 9.0 min.", "Our DFT code, r²SCAN relaxation in a fixed cell, 5 runs (cell with vacuum): from 22 s (9 atoms, 81 k-points, 5 steps) to 4.3 min (54 atoms, 20 k-points, 7 steps) on 16 vCPUs (Intel Xeon), summing to 9.1 min.", "Our DFT code, r²SCAN single point, 7 runs: from 36 s (9 atoms, 1,190 k-points) to 3.1 min (27 atoms, 70 k-points, cell with vacuum) on 16 vCPUs (Intel Xeon), summing to 10 min.", "Our DFT code, r²SCAN single point, 2 runs (9 atoms, 196 k-points, cell with vacuum): 43 to 44 s each on 4 vCPUs (Intel Xeon).", "Together these used 7.7 vCPU-hours.", "These runs were for 5 cuts of its faces together."]}}